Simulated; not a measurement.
{"formula": "HfTiNb6", "space_group": "Cmmm", "property": "Bader charges", "method": {"name": "r²SCAN, with Bader's analysis of the density", "program": "our DFT code", "known_error": "In our tests on over 100 crystals, our DFT code's and VASP's mean charges of an element differed by 0.01 e in the median, and by about 0.3 e at most, in perchlorates, where our DFT code's match a calculation with all the electrons."}, "notes": ["Sites are numbered by element in the order of the structure's list, and are given only where an element's atoms differ by 0.05 e or more.", "A Bader charge is not an oxidation state: in a salt it's usually smaller, and in an alloy it also counts how the atoms share the space.", "Our own script averages the atoms' charges, and gives any maximum of the density on a bond between two like atoms of a non-metal or metalloid to those atoms.", "Electrons between the atoms, as in an electride, count as an atom's unless the density has a maximum there.", "The values leave out spin–orbit coupling."], "caution": "The crystal's structure or ground state is in some doubt; see the notes after the results.", "structure": {"cell": {"a": 6.631, "b": 9.457, "c": 4.669}, "sites": [["Hf", "2a", 0, 0, 0], ["Ti", "2b", 0.5, 0, 0], ["Nb", "4e", 0.25, 0.25, 0], ["Nb", "4h", 0.2619, 0, 0.5], ["Nb", "4j", 0, 0.2495, 0.5]], "relaxed_in": "r²SCAN", "starting_structure": "a calculated one from the Alexandria database"}, "values": {"mean_charges_e": {"Hf": 0.61, "Ti": 0.88, "Nb": -0.25}, "charges_of_unlike_sites_e": {"Nb1": -0.29, "Nb2": -0.33, "Nb3": -0.13}, "mean_basin_volumes_Å3": {"Hf": 16.8, "Ti": 12.2, "Nb": 19.6}}, "ground_state": {"method": "r²SCAN", "program": "our DFT code", "energy_above_hull_meV_per_atom": 71, "magnetic_order": "ferromagnetic", "kind_of_order_is_decided_in_this_method": false}, "notes_on_the_results": {"notes": ["The remaining notes are on the crystal's structure and ground state.", "The magnetic order is undecided, since the lowest states are too close to rank with confidence. DFT often gives a metal weak moments that the real one lacks, so this one's may not be real."]}, "run_times": {"this_property": ["Our DFT code, r²SCAN single point with Bader charges (8 atoms, 672 k-points, spin-polarised): 55 s on 16 vCPUs (AMD EPYC)."]}}